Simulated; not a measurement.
{"formula": "RbCr(C2O4)2·2H2O", "space_group": "C2/m", "property": "infrared spectrum", "method": {"name": "r²SCAN+U (U = 1 eV on Cr), from the harmonic vibrations at Γ and the Born charges, with those charges from Berry phases, and with the electronic permittivity in HSE06", "program": "dft", "known_error": "In our tests of r²SCAN on 200 measured infrared and Raman lines of 41 crystals, half of the frequencies were within 1.6% and nine in ten within 7%, soft ones worst, but no intensity was compared with a measurement; none of those tests was on a magnet."}, "notes": ["In our tests HSE06's electronic permittivity was 5% below the measured one in MnO, and 7 to 25% below PBEsol+U's in four oxides.", "By symmetry, the optical modes are 14Ag + 13Bg, seen in Raman spectra alone; and 14Au + 16Bu, seen in infrared spectra alone.", "Only a few kinds of bond are examined in naming a mode's motion, so it may also stretch others.", "The lines are at their harmonic, transverse frequencies. Stability away from Γ wasn't calculated. Intensities are areas, averaged over directions and for a mole of the formula as it's written. A relative one has the largest as 100, and is null where symmetry forbids the line. Brackets give the direction of the field that is absorbed. Only the main shares of the kinetic energy are given.", "Harmonic stretches of bonds to H lie several per cent above the real ones.", "The remaining notes are on the crystal's structure and ground state.", "In our tests on oxides, the gap in r²SCAN with a U missed measured ones by 0.5 eV on average, and was about as often too wide as too narrow.", "r²SCAN+U can choose the wrong magnetic order, or give one to a crystal that really has none."], "caution": "The crystal's structure or ground state is in some doubt; see the notes after the results.", "values": {"infrared_active_lines": 30, "strongest_line_cm-1": 3203, "its_intensity_km_per_mol": 7354, "total_intensity_km_per_mol": 17507, "highest_polar_longitudinal_frequency_cm-1": 3304, "lines": [{"frequency_cm-1": 52, "symmetry": "Bu (⊥ b)", "relative_intensity": 0, "raman_active": false, "kinetic_energy": "Rb 54%, O 28%, Cr 17%"}, {"frequency_cm-1": 65, "symmetry": "Bg", "relative_intensity": null, "raman_active": true, "kinetic_energy": "O 79%, C 20%", "motion": "shifts C₂O₄ groups"}, {"frequency_cm-1": 67, "symmetry": "Au (∥ b)", "relative_intensity": 0, "raman_active": false, "kinetic_energy": "Rb 65%, O 20%"}, {"frequency_cm-1": 80, "symmetry": "Ag", "relative_intensity": null, "raman_active": true, "kinetic_energy": "O 75%, C 25%", "motion": "shifts C₂O₄ groups"}, {"frequency_cm-1": 97, "symmetry": "Bu (⊥ b)", "relative_intensity": 0, "raman_active": false, "kinetic_energy": "Rb 74%, O 18%"}, {"frequency_cm-1": 101, "symmetry": "Bu (⊥ b)", "relative_intensity": 0, "raman_active": false, "kinetic_energy": "O 62%, Rb 22%"}, {"frequency_cm-1": 114, "symmetry": "Au (∥ b)", "relative_intensity": 0, "raman_active": false, "kinetic_energy": "O 76%", "motion": "turns C₂O₄ groups"}, {"frequency_cm-1": 128, "symmetry": "Bg", "relative_intensity": null, "raman_active": true, "kinetic_energy": "O 89%", "motion": "turns C₂O₄ groups"}, {"frequency_cm-1": 134, "symmetry": "Au (∥ b)", "relative_intensity": 0, "raman_active": false, "kinetic_energy": "O 82%", "motion": "turns C₂O₄ groups"}, {"frequency_cm-1": 138, "symmetry": "Ag", "relative_intensity": null, "raman_active": true, "kinetic_energy": "O 95%", "motion": "shifts H₂O groups"}, {"frequency_cm-1": 144, "symmetry": "Bg", "relative_intensity": null, "raman_active": true, "kinetic_energy": "O 97%", "motion": "bends C₂O₄ groups"}, {"frequency_cm-1": 204, "symmetry": "Bu (⊥ b)", "relative_intensity": 0, "raman_active": false, "kinetic_energy": "O 91%", "motion": "shifts H₂O groups"}, {"frequency_cm-1": 234, "symmetry": "Au (∥ b)", "relative_intensity": 0, "raman_active": false, "kinetic_energy": "O 95%", "motion": "bends C₂O₄ groups"}, {"frequency_cm-1": 239, "symmetry": "Ag", "relative_intensity": null, "raman_active": true, "kinetic_energy": "O 79%, C 21%", "motion": "shifts C₂O₄ groups"}, {"frequency_cm-1": 251, "symmetry": "Ag", "relative_intensity": null, "raman_active": true, "kinetic_energy": "O 85%"}, {"frequency_cm-1": 289, "symmetry": "Bu (⊥ b)", "relative_intensity": 0, "raman_active": false, "kinetic_energy": "O 67%, Cr 24%"}, {"frequency_cm-1": 296, "symmetry": "Bg", "relative_intensity": null, "raman_active": true, "kinetic_energy": "O 88%"}, {"frequency_cm-1": 315, "symmetry": "Au (∥ b)", "relative_intensity": 3, "raman_active": false, "kinetic_energy": "O 80%", "motion": "shifts H₂O groups"}, {"frequency_cm-1": 340, "symmetry": "Bg", "relative_intensity": null, "raman_active": true, "kinetic_energy": "O 81%, C 17%", "motion": "turns C₂O₄ groups"}, {"frequency_cm-1": 349, "symmetry": "Bu (⊥ b)", "relative_intensity": 0, "raman_active": false, "kinetic_energy": "O 94%", "motion": "bends C₂O₄ groups"}, {"frequency_cm-1": 351, "symmetry": "Ag", "relative_intensity": null, "raman_active": true, "kinetic_energy": "O 96%", "motion": "bends C₂O₄ groups"}, {"frequency_cm-1": 407, "symmetry": "Au (∥ b)", "relative_intensity": 0, "raman_active": false, "kinetic_energy": "Cr 50%, O 36%", "motion": "stretches Cr–O"}, {"frequency_cm-1": 430, "symmetry": "Bu (⊥ b)", "relative_intensity": 2, "raman_active": false, "kinetic_energy": "Cr 64%, O 27%"}, {"frequency_cm-1": 456, "symmetry": "Ag", "relative_intensity": null, "raman_active": true, "kinetic_energy": "O 75%, C 17%", "motion": "shifts H₂O groups"}, {"frequency_cm-1": 468, "symmetry": "Bu (⊥ b)", "relative_intensity": 4, "raman_active": false, "kinetic_energy": "C 64%, O 32%", "motion": "bends C₂O₄ groups"}, {"frequency_cm-1": 475, "symmetry": "Ag", "relative_intensity": null, "raman_active": true, "kinetic_energy": "C 53%, O 46%", "motion": "bends C₂O₄ groups"}, {"frequency_cm-1": 508, "symmetry": "Bu (⊥ b)", "relative_intensity": 2, "raman_active": false, "kinetic_energy": "O 57%, Cr 34%", "motion": "stretches Cr–O"}, {"frequency_cm-1": 561, "symmetry": "Bu (⊥ b)", "relative_intensity": 1, "raman_active": false, "kinetic_energy": "O 76%", "motion": "bends C₂O₄ groups"}, {"frequency_cm-1": 573, "symmetry": "Ag", "relative_intensity": null, "raman_active": true, "kinetic_energy": "O 90%", "motion": "bends C₂O₄ groups"}, {"frequency_cm-1": 588, "symmetry": "Bg", "relative_intensity": null, "raman_active": true, "kinetic_energy": "O 84%, C 15%", "motion": "bends C₂O₄ groups"}, {"frequency_cm-1": 599, "symmetry": "Au (∥ b)", "relative_intensity": 0, "raman_active": false, "kinetic_energy": "O 83%, C 15%", "motion": "bends C₂O₄ groups"}, {"frequency_cm-1": 704, "symmetry": "Bg", "relative_intensity": null, "raman_active": true, "kinetic_energy": "H 76%, O 19%", "motion": "turns H₂O groups"}, {"frequency_cm-1": 720, "symmetry": "Au (∥ b)", "relative_intensity": 0, "raman_active": false, "kinetic_energy": "H 78%, O 17%", "motion": "turns H₂O groups"}, {"frequency_cm-1": 752, "symmetry": "Bu (⊥ b)", "relative_intensity": 5, "raman_active": false, "kinetic_energy": "H 82%", "motion": "turns H₂O groups"}, {"frequency_cm-1": 804, "symmetry": "Ag", "relative_intensity": null, "raman_active": true, "kinetic_energy": "H 76%, O 19%", "motion": "turns H₂O groups"}, {"frequency_cm-1": 815, "symmetry": "Bg", "relative_intensity": null, "raman_active": true, "kinetic_energy": "O 58%, H 21%, C 20%", "motion": "bends C₂O₄ groups"}, {"frequency_cm-1": 822, "symmetry": "Au (∥ b)", "relative_intensity": 9, "raman_active": false, "kinetic_energy": "O 62%, C 18%, H 17%", "motion": "bends C₂O₄ groups"}, {"frequency_cm-1": 843, "symmetry": "Au (∥ b)", "relative_intensity": 0, "raman_active": false, "kinetic_energy": "C 86%", "motion": "bends C₂O₄ groups"}, {"frequency_cm-1": 843, "symmetry": "Bg", "relative_intensity": null, "raman_active": true, "kinetic_energy": "C 86%", "motion": "bends C₂O₄ groups"}, {"frequency_cm-1": 916, "symmetry": "Bu (⊥ b)", "relative_intensity": 4, "raman_active": false, "kinetic_energy": "O 69%, C 20%", "motion": "stretches C–C"}, {"frequency_cm-1": 920, "symmetry": "Bg", "relative_intensity": null, "raman_active": true, "kinetic_energy": "H 92%", "motion": "turns H₂O groups"}, {"frequency_cm-1": 921, "symmetry": "Ag", "relative_intensity": null, "raman_active": true, "kinetic_energy": "O 63%, C 19%, H 18%", "motion": "stretches C–C"}, {"frequency_cm-1": 948, "symmetry": "Au (∥ b)", "relative_intensity": 0, "raman_active": false, "kinetic_energy": "H 92%", "motion": "turns H₂O groups"}, {"frequency_cm-1": 1222, "symmetry": "Au (∥ b)", "relative_intensity": 6, "raman_active": false, "kinetic_energy": "C 52%, O 47%", "motion": "stretches C–O"}, {"frequency_cm-1": 1226, "symmetry": "Bg", "relative_intensity": null, "raman_active": true, "kinetic_energy": "C 53%, O 47%", "motion": "stretches C–O"}, {"frequency_cm-1": 1342, "symmetry": "Bu (⊥ b)", "relative_intensity": 22, "raman_active": false, "kinetic_energy": "C 69%, O 31%", "motion": "stretches C–O"}, {"frequency_cm-1": 1378, "symmetry": "Ag", "relative_intensity": null, "raman_active": true, "kinetic_energy": "C 67%, O 33%", "motion": "stretches C–O"}, {"frequency_cm-1": 1630, "symmetry": "Bu (⊥ b)", "relative_intensity": 2, "raman_active": false, "kinetic_energy": "H 89%", "motion": "bends H₂O groups"}, {"frequency_cm-1": 1648, "symmetry": "Ag", "relative_intensity": null, "raman_active": true, "kinetic_energy": "H 90%", "motion": "bends H₂O groups"}, {"frequency_cm-1": 1709, "symmetry": "Au (∥ b)", "relative_intensity": 3, "raman_active": false, "kinetic_energy": "C 67%, O 32%", "motion": "stretches C–O antisymmetrically"}, {"frequency_cm-1": 1711, "symmetry": "Bg", "relative_intensity": null, "raman_active": true, "kinetic_energy": "C 67%, O 33%", "motion": "stretches C–O antisymmetrically"}, {"frequency_cm-1": 1727, "symmetry": "Bu (⊥ b)", "relative_intensity": 39, "raman_active": false, "kinetic_energy": "C 62%, O 33%", "motion": "stretches C–O antisymmetrically"}, {"frequency_cm-1": 1790, "symmetry": "Ag", "relative_intensity": null, "raman_active": true, "kinetic_energy": "C 63%, O 34%", "motion": "stretches C–O antisymmetrically"}, {"frequency_cm-1": 3203, "symmetry": "Bg", "relative_intensity": null, "raman_active": true, "kinetic_energy": "H 91%", "motion": "stretches O–H antisymmetrically"}, {"frequency_cm-1": 3203, "symmetry": "Au (∥ b)", "relative_intensity": 100, "raman_active": false, "kinetic_energy": "H 91%", "motion": "stretches O–H antisymmetrically"}, {"frequency_cm-1": 3205, "symmetry": "Bu (⊥ b)", "relative_intensity": 31, "raman_active": false, "kinetic_energy": "H 96%", "motion": "stretches O–H symmetrically"}, {"frequency_cm-1": 3206, "symmetry": "Ag", "relative_intensity": null, "raman_active": true, "kinetic_energy": "H 96%", "motion": "stretches O–H symmetrically"}]}, "structure": {"cell": {"a": 6.648, "b": 7.22, "c": 10.214, "beta": 91.55}, "sites": [["Rb", "2a", 0, 0, 0], ["Cr", "2d", 0, 0.5, 0.5], ["H", "8j", 0.1521, 0.1122, 0.4028], ["C", "8j", 0.129, 0.3922, 0.2541], ["O", "4i", 0.2107, 0, 0.4444], ["O", "8j", 0.064, 0.3204, 0.3622], ["O", "8j", 0.1883, 0.3047, 0.1612]], "relaxed_in": "r²SCAN+U (U = 1 eV on Cr)", "starting_structure": "a measured one from the Crystallography Open Database"}, "ground_state": {"method": "r²SCAN+U", "program": "dft", "energy_above_hull_meV_per_atom": 46, "magnetic_order": "ferromagnetic", "kind_of_order_is_decided_in_this_method": false}, "notes_on_the_results": {"notes": ["The Born charges, as means over directions and each element's atoms, are 1.36 for Rb, 2.69 for Cr, 0.69 for H, 1.46 for C and −1.27 for O. A line's dipole needn't follow from the mean Born charges, since their principal values run from 1.15 to 1.71 for Rb, from 2.01 to 3.50 for Cr, from 0.18 to 1.58 for H, from 0.43 to 2.85 for C and from −2.29 to −0.53 for O.", "The remaining notes are on the crystal's structure and ground state.", "The magnetic order is undecided, since the lowest states are too close to rank with confidence.", "The gap depends on the order: in r²SCAN+U and on the same k-points, another state, with opposed spins and no net moment, has a gap that is 0.08 eV wider."]}, "run_times": {"this_property": ["r²SCAN+U finite-difference Γ-point phonons with their ground state (20 atoms, 48 k-points, spin-polarised): 13 min on 16 vCPUs (Intel Xeon).", "r²SCAN+U single point with Berry-phase polarisation, 33 runs (20 atoms, 75 k-points, spin-polarised): 7 to 43 s each on 16 vCPUs, summing to 11 min.", "HSE06 single point (20 atoms, 12 k-points, spin-polarised): 33 s on 16 vCPUs (Intel Xeon).", "HSE06 DFPT permittivity and Born charges with their ground state (20 atoms, 12 k-points, further k-points of its own for the field's response, spin-polarised): 2.1 min on 16 vCPUs (Intel Xeon).", "Together these used 7.0 vCPU-hours."]}}